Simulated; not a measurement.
{"step": "Hf(NH3)Cl* → Hf(NH2)Cl* + H*", "face": "HfN(100)", "about": "Part of a network of reactions for the thermal atomic layer deposition of HfN on itself. The slab was cut from the crystal at rev-vdW-DF2's lattice (a = 4.529 Å), and is 6.9 Å thick, with its lowest 50% of atoms held and Hf and N outermost. In rev-vdW-DF2 it had the lowest surface energy of 6 endings with the film's own formula, of 6 low-index faces that aren't polar, each in its smallest cell. In rev-vdW-DF2's tests of this slab with Cl, CO and an adatom, a finer k-mesh than the energies' moved an energy of adsorption by up to 0.02 eV (1.1%), a wider cell (where the site was the same) by 0.01 eV (0.6%), and more held layers by 0.07 eV (3.0%), where the percentages are of those energies' mean size. Its low work function can bring the program's warning of density in the vacuum, but 7.5 Å more vacuum moved the energies of NH₃, NH₂ and Br by at most 0.001 eV (0.1% of their binding). Vibrations are taken on a rigid slab, so by the reduced mass the stretch of a bond to one of its N, other than H's, can be a quarter or more too low.", "method": "Plane-wave PAW DFT in our DFT code. rev-vdW-DF2 made the structures and vibrations, from starts that learned potentials proposed, and r²SCAN+rVV10, optB88-vdW and RPBE are single points on those structures. optB88-vdW is close kin to rev-vdW-DF2, so their agreement shows little, and RPBE has no dispersion, so it binds large fragments too weakly. A star marks what is adsorbed. Each fragment is alone in its cell on a clean face, where a film that grows is crowded and rough. Energies are electronic, with no zero-point energy unless they say so. The slab is Hf40N40, with its lowest 40 atoms held, in a cell of 1.03 nm² by 25 Å, with a dipole correction. Its k-mesh is 2×2 shifted for structures and 3×3 for energies, which are extrapolated from a Gaussian smearing of 0.2 eV. Each energy had a search for lower electronic states. rev-vdW-DF2's also tested for a magnet, and the other methods have spin only where it found one. Wavenumbers are with the slab held still, so by the reduced mass the stretch of a bond to one of its atoms is too low, by up to about half where that atom is much the lighter. Reactants and products are each at their lowest found, and apart, from runs that aren't among those timed here. Atoms count as bonded within 1.22 times the sum of their covalent radii plus 0.1 Å, and hollows of different stacking aren't told apart.", "search": "The learned potential PET-MAD began 18 scans and 40 guesses with the bonds half made, and refined the lowest, which it also tried at 24 other places. Another learned potential climbed from 32 copies of the lowest tops. DFT tried 1 of the lowest paths, and a lower one may exist. Moves between sites and conformers are taken to be faster than the step. One calculator jumped between all these structures, which is the likely cause of any warning on its trajectory's energy.", "known_errors": ["Against 15 barriers of small molecules on Ru, Rh, Ir and NiAl, derived from measurements (three are those of functionals that match molecular beams, one of them RPBE), the mean absolute error was 0.41 eV (46% of the mean size) in rev-vdW-DF2, 0.50 (55%) in r²SCAN+rVV10, 0.35 (39%) in optB88-vdW and 0.16 (18%) in RPBE. On average rev-vdW-DF2 put the 7 from the gas 0.56 eV (77%) too low, the 5 splittings on the surface 0.29 eV (31%) too low and the 3 recombinations 0.28 eV (22%) too high. In rev-vdW-DF2, 29 differences between them of over 0.2 eV (0.87 on average) were 58% off, and 86% had the right sign. So rev-vdW-DF2 missed our pass mark (0.2 eV and 25%, with differences under 50% off and 85% right in sign). RPBE met it. Trends between faces are barely tested. No measured case had a halogen, a precursor or a large ligand, or was on Mo or a silicide.", "In all 26 whole reactions that were checked against tabulated enthalpies (of metal halides, carbonyls and RuO₄), all four methods put the way from the gaseous precursor to the film too far uphill, by a mean 1.6 to 1.9 eV a molecule (47% to 57% of the mean size). Their spread doesn't show this error, and how it's shared among the steps is unknown.", "A random 162 steps were searched again on PET-MAD alone, about three times as hard and from another seed. In rev-vdW-DF2 its top was over 0.1 eV lower (about 14% of a typical barrier) in 24, and that much higher in 11. Only 10 of the lower ones were converged saddles that lead to the products, and those were at most 0.5 eV lower.", "As a test of the program alone, VASP made r²SCAN+rVV10 single points on the same structures for 1099 steps of smaller fragments without spin. Its barriers differed from our DFT code's by a mean 0.004 eV (0.6% of their mean size), and by at most 0.03."], "outcome": "The top is a saddle that was converged on DFT's forces, with a negative curvature along its mode. DFT relaxations from its two sides gave the structures before and after it. Those could stop at 0.05 eV/Å, so either may be a shelf and no true minimum.", "top_above_the_reactants_eV": {"rev-vdW-DF2": 0.29, "r²SCAN+rVV10": 0.37, "optB88-vdW": 0.3, "RPBE": 0.39, "range": "0.10 eV, 30% of their mean size (0.08 eV without RPBE)"}, "reaction_energy_eV": {"rev-vdW-DF2": -1.83, "r²SCAN+rVV10": -2.0, "optB88-vdW": -1.96, "RPBE": -1.61, "range": "0.39 eV, 21% of their mean size (0.17 eV without RPBE)", "signs": "agree"}, "rates": {"about": "By transition-state theory, at kT/h over the highest in free energy of the top and the two sides, with no tunnelling, diffusion or count of equivalent paths. Where two fragments meet, a constant is per site, and is to be multiplied by both coverages. The adsorbate's atoms vibrate harmonically on a rigid slab, with imaginary modes and those under 50 cm⁻¹ raised to that, which understates the entropy of what is loosely bound.", "°C": [200, 300, 400], "forward": {"rev-vdW-DF2_zero_point_change_to_the_top_eV": -0.18, "rev-vdW-DF2_prefactor_over_the_top_at_300_°C_per_s": "8.9e+11", "log10_rate_constant_per_s": {"rev-vdW-DF2": [10.7, 11.0, 11.1], "r²SCAN+rVV10": [9.9, 10.3, 10.6], "optB88-vdW": [10.7, 11.0, 11.1], "RPBE": [9.7, 10.2, 10.5], "range": [1.0, 0.8, 0.6], "range_without_RPBE": [0.8, 0.7, 0.5]}}, "backward": {"rev-vdW-DF2_zero_point_change_to_the_top_eV": -0.02, "rev-vdW-DF2_prefactor_over_the_top_at_300_°C_per_s": "3.2e+13", "log10_rate_constant_per_s": {"rev-vdW-DF2": [-9.0, -5.0, -2.2], "r²SCAN+rVV10": [-11.6, -7.2, -4.1], "optB88-vdW": [-10.4, -6.1, -3.2], "RPBE": [-7.6, -3.9, -1.2], "range": [4.0, 3.3, 2.9], "range_without_RPBE": [2.6, 2.2, 1.9]}}}, "in_rev-vdW-DF2": {"apart": {"Hf(NH3)Cl*": "Hf to 4 Hf and 1 N; Cl to 1 Hf", "Hf(NH2)Cl*": "Hf to 4 Hf and 1 N; Cl to 1 Hf; N to 1 Hf", "H*": "H to 1 Hf"}, "along_the_path": {"before": {"eV_against_the_top_on_the_structures_mesh": -0.25, "parting_N3–H5_Å": 1.03, "bonded": "Hf to 4 Hf and 1 N; Cl to 1 Hf"}, "top": {"eV_against_the_top_on_the_structures_mesh": 0.0, "parting_N3–H5_Å": 1.28, "bonded": "Hf to 4 Hf and 1 N; Cl to 1 Hf"}, "after": {"eV_against_the_top_on_the_structures_mesh": -1.69, "parting_N3–H5_Å": 2.73, "bonded": "Hf to 4 Hf and 1 N; Cl to 1 Hf; H to 1 Hf"}}, "at_the_top": {"bonds_to_the_slab_Å": {"Hf1–N(s)": [2.16], "Hf1–Hf(s)": [3.07, 3.15, 3.16, 3.25], "Cl2–Hf(s)": [2.63]}, "own_bonds_Å": {"Hf1–Cl2": 2.5, "Hf1–N3": 2.18, "N3–H4": 1.02, "Hf1–H5": 2.11, "N3–H5": 1.28, "N3–H6": 1.02}, "bader_charge_e": -0.14, "bader_charges_e": {"Hf1": 1.04, "Cl2": -0.74, "N3": -1.17, "H4": 0.37, "H5": -0.02, "H6": 0.37}, "work_function_eV": {"clean": 2.87, "with_it": 2.86}, "d_band_centre_of_the_bonded_atoms_when_clean_eV": 1.44, "largest_move_of_a_slab_atom_Å": 0.13, "wavenumbers_cm-1": "1160i 42 73 74 98 139 156 176 256 285 403 461 741 1101 1349 1501 3352 3450", "structure_Å": "Hf1 0.00 0.00 2.12; Cl2 -2.20 1.09 2.58; N3 1.36 -0.69 3.67; H4 1.32 -1.61 4.12; H5 1.85 -0.93 2.51; H6 2.08 -0.12 4.13; Hf(s) 1.97 -0.98 -0.03; Hf(s) -1.13 -2.01 -0.03; Hf(s) 0.94 2.12 -0.03; Hf(s) -2.16 1.09 -0.05; N(s) -0.11 0.06 -0.04"}}, "run_times": ["a search for a fragment's poses with the learned potential PET-MAD (86 atoms): 645 s on 16 vCPUs (Intel Xeon).", "a search for a step's saddles with the learned potential PET-MAD (86 atoms): 1,076 s on 16 vCPUs (AMD EPYC).", "rev-vdW-DF2 search for a saddle and its ends in our DFT code, with the learned potential PET-MAD choosing the steps (86 atoms): 1,231 s on 16 vCPUs (Intel Xeon).", "rev-vdW-DF2 relaxation of a slab in our DFT code (80 atoms): 41 s on 16 vCPUs (AMD EPYC).", "rev-vdW-DF2 single point on a slab in our DFT code, with a search for lower electronic states, 3 runs (80 to 86 atoms): 50 to 641 s each on 16 vCPUs (AMD EPYC, Intel Xeon).", "r²SCAN+rVV10 single point on a slab in our DFT code, with a search for lower electronic states, 2 runs (80 to 86 atoms): 185 to 202 s each on 16 vCPUs (AMD EPYC).", "optB88-vdW single point on a slab in our DFT code, with a search for lower electronic states, 2 runs (80 to 86 atoms): 68 to 81 s each on 16 vCPUs (AMD EPYC).", "RPBE single point on a slab in our DFT code, with a search for lower electronic states, 2 runs (80 to 86 atoms): 60 to 95 s each on 16 vCPUs (AMD EPYC).", "searches for saddles and their ends with a learned potential, and not DFT (86 atoms): 16 s on one shared H100.", "rev-vdW-DF2 force constants of an adsorbate by finite differences in our DFT code (86 atoms): 819 s on 16 vCPUs (AMD EPYC)."]}